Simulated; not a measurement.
{"material": "amorphous Zr₄₇Hf₂₉Si₂₄ oxynitride with 9% N", "family": "amorphous high-κ oxides", "design": {"base": "Zr", "second": "Si", "second_percent": 24, "third": "Hf", "third_percent": 29, "fourth": null, "fourth_percent": 0, "nitrogen": 9}, "nominal_atomic_percent": {"Hf": 9.95, "N": 5.91, "O": 59.77, "Si": 8.24, "Zr": 16.13}, "method": "One cell of this glass, which learned potentials quenched from the melt and DFT then relaxed. One cell's values scatter about the glass's. Springs kept the hot anions from pairing. So fast a quench leaves more disorder than a real glass has, and the composition may really crystallise or unmix. VASP then calculated the cells in r²SCAN+rVV10 at one k-point, without spin. A cell counts as relaxed if no force is over 0.15 eV/Å. A learned potential proposes how the ions follow a strain or a field, and directions in which it slides are pinned. That can leave one cell's modulus a fifth too high. The moduli are Voigt's averages, an upper bound. Neighbours are counted within 1.32 times the cation's usual distance to its three nearest anions, and their means are over the cations. The mean bond length averages each kind of bond's median. The formation energy is from the elements' crystals and molecules, whose runs had their own cutoff and k-meshes, with no correction. The electrons' responses are plain r²SCAN's. The spectrum is of independent electrons on a finer mesh, with the empty bands raised by HSE06's shift. Tauc's line is fitted where α is 30,000 to 200,000 per cm, and no gap is given where it ends well below the cells' lowest transitions. The index is at 633 nm, from ε∞ in a finite field, with that spectrum's dispersion.", "check_against_measurements": {"summary": "Against measurements on dense films and bulk glasses of oxides and oxynitrides, this method's mean error, and its root-mean-square error in a change, were: density 1% low and 5% (45 cases); Young's modulus 18% low and 21% (29 cases); index 1% high and 3% (34 cases); dielectric constant κ 3% low and 37% (76 cases); Tauc gap 13% low and 23% (31 cases, and 1 with no value). Over amorphous materials of all sorts, they were 1% high and 2% for 50 bond lengths, and 1% high and 13% for 53 coordination numbers. No formation energy or thermal conductivity was compared.", "properties": {"density": {"bar": "met", "least_change_taken_as_resolved": "12%"}, "Young's modulus": {"bar": "missed, with an error in a change of 21% (23% among films), against a bar of 11% and 64% for predicting no change", "least_change_taken_as_resolved": "26%"}, "refractive index": {"bar": "missed, with an error in a change of 4.1% among films, against a bar of 3.5% and 19% for predicting no change", "least_change_taken_as_resolved": "7%"}, "dielectric constant κ": {"bar": "missed, with an error in a change of 37% (45% among films), against a bar of 15% and 90% for predicting no change", "least_change_taken_as_resolved": "57%"}, "Tauc gap": {"bar": "missed, with an error in a change of 23%, against a bar of 9% and 39% for predicting no change", "least_change_taken_as_resolved": "26%"}, "mean bond length": {"bar": "missed, with an error in a change of 2.7% among films, against a bar of 2% and 22% for predicting no change", "least_change_taken_as_resolved": "4%"}, "mean coordination number": {"bar": "missed, with an error in a change of 13% (15% among films), against a bar of 10% and 69% for predicting no change", "least_change_taken_as_resolved": "17%"}}}, "known_limit": "In the comparison with measurements, five of nine films with much La or Zr had a calculated κ of 1.6 to 1.8 times the measured one, though two of LaLuO₃ had a third too little. So a rise in κ that comes from adding either may not be real.", "atoms_in_the_cell": {"Hf": 10, "N": 6, "O": 59, "Si": 8, "Zr": 16}, "density_g_per_cm3": 6.001, "youngs_modulus_gpa": 125.599, "mean_coordination": 5.765, "mean_bond_length_angstrom": 2.047, "formation_energy_ev_per_atom": -3.282, "bulk_modulus_gpa": 104.12, "shear_modulus_gpa": 48.346, "failures": [], "structure_from_the_learned_potential": {"cubic_cell_side_angstrom": 10.794, "positions_angstrom": {"Hf": [[1.118, 0.93, 6.476], [1.896, 3.244, 1.185], [8.987, 10.457, 5.278], [2.487, 4.239, 5.004], [2.299, 3.426, 8.209], [5.938, 9.602, 6.663], [9.097, 2.699, 7.449], [7.031, 0.691, 2.402], [10.381, 4.99, 9.284], [5.216, 2.836, 6.49]], "N": [[3.529, 7.119, 0.001], [8.194, 1.093, 4.01], [8.889, 8.545, 9.118], [1.474, 5.528, 9.208], [3.948, 0.184, 10.316], [1.88, 1.228, 8.332]], "O": [[6.512, 1.408, 9.574], [9.251, 3.401, 5.09], [9.358, 6.291, 7.863], [9.564, 8.975, 0.779], [10.195, 10.788, 9.725], [7.967, 4.306, 1.213], [4.284, 2.53, 8.18], [8.642, 6.911, 2.169], [3.659, 2.344, 1.437], [1.494, 7.272, 3.023], [7.309, 2.42, 6.264], [7.09, 9.542, 5.002], [4.337, 8.646, 5.717], [7.58, 10.569, 7.404], [6.641, 7.352, 6.543], [0.627, 4.924, 4.996], [1.938, 5.318, 1.044], [8.938, 5.942, 4.925], [5.156, 6.252, 8.532], [0.054, 3.542, 7.85], [5.813, 7.643, 1.009], [0.514, 1.944, 2.291], [8.179, 4.147, 8.648], [4.576, 9.063, 8.244], [9.734, 5.86, 0.195], [1.848, 2.652, 6.065], [0.403, 8.355, 7.876], [2.09, 9.529, 9.393], [0.069, 0.425, 4.569], [9.996, 4.761, 2.8], [4.812, 5.059, 1.789], [8.973, 1.951, 9.312], [3.683, 5.923, 4.525], [5.769, 3.955, 10.1], [6.631, 9.501, 10.223], [6.244, 7.261, 3.601], [2.232, 10.149, 5.934], [4.314, 8.91, 2.855], [5.232, 0.839, 3.288], [8.419, 1.159, 0.875], [6.025, 4.729, 6.614], [2.458, 0.689, 3.633], [0.623, 10.088, 2.261], [0.037, 3.37, 10.75], [0.945, 7.591, 0.338], [2.865, 3.317, 10.137], [6.762, 3.364, 3.787], [6.935, 9.478, 2.175], [4.995, 0.488, 6.034], [1.529, 0.973, 0.197], [2.648, 4.109, 2.981], [2.768, 6.986, 7.055], [9.142, 8.52, 6.292], [9.862, 0.914, 6.794], [7.172, 6.379, 10.039], [6.133, 2.238, 1.258], [4.24, 3.016, 4.756], [3.431, 4.517, 6.813], [9.418, 8.907, 3.87]], "Si": [[1.984, 6.403, 10.566], [5.789, 8.35, 2.513], [7.838, 2.585, 4.671], [9.608, 7.906, 7.692], [9.941, 4.787, 4.441], [2.349, 0.376, 9.71], [0.914, 0.596, 3.176], [9.063, 5.404, 1.609]], "Zr": [[4.562, 9.076, 10.242], [7.518, 2.991, 10.532], [4.653, 2.119, 10.328], [4.534, 6.423, 6.386], [7.927, 7.609, 4.634], [10.357, 1.466, 0.301], [8.043, 10.745, 9.288], [7.084, 5.843, 7.998], [3.975, 10.435, 4.359], [5.24, 5.843, 10.663], [7.884, 8.005, 0.225], [0.058, 8.935, 9.895], [2.644, 8.831, 7.375], [4.91, 3.199, 2.792], [3.114, 6.248, 2.543], [10.669, 8.255, 2.38]]}}, "structure_relaxed_by_dft": {"cubic_cell_side_angstrom": 10.756, "positions_angstrom": {"Hf": [[1.114, 0.933, 6.439], [1.886, 3.224, 1.178], [8.948, 10.422, 5.269], [2.489, 4.238, 4.99], [2.284, 3.433, 8.17], [5.924, 9.547, 6.642], [9.074, 2.69, 7.416], [7.006, 0.677, 2.377], [10.332, 4.985, 9.261], [5.205, 2.781, 6.467]], "N": [[3.516, 7.091, 0.016], [8.164, 1.094, 3.981], [8.85, 8.493, 9.075], [1.465, 5.524, 9.164], [3.948, 0.185, 10.271], [1.874, 1.189, 8.294]], "O": [[6.5, 1.402, 9.537], [9.235, 3.39, 5.094], [9.338, 6.262, 7.818], [9.529, 8.938, 0.781], [10.171, 10.737, 9.699], [7.937, 4.277, 1.225], [4.261, 2.507, 8.152], [8.573, 6.882, 2.206], [3.646, 2.322, 1.429], [1.501, 7.246, 3.034], [7.294, 2.393, 6.249], [7.06, 9.507, 4.967], [4.321, 8.641, 5.673], [7.555, 10.529, 7.376], [6.597, 7.344, 6.524], [0.634, 4.937, 5.011], [1.928, 5.294, 1.042], [8.886, 5.917, 4.937], [5.131, 6.236, 8.495], [0.07, 3.526, 7.85], [5.79, 7.597, 1.005], [0.478, 1.951, 2.284], [8.179, 4.137, 8.62], [4.551, 9.033, 8.209], [9.676, 5.877, 0.212], [1.84, 2.664, 6.06], [0.405, 8.35, 7.823], [2.091, 9.476, 9.402], [0.055, 0.429, 4.546], [9.972, 4.752, 2.809], [4.792, 5.018, 1.763], [8.957, 1.936, 9.279], [3.697, 5.891, 4.501], [5.769, 3.939, 10.017], [6.609, 9.457, 10.195], [6.169, 7.219, 3.605], [2.215, 10.115, 5.875], [4.274, 8.889, 2.816], [5.216, 0.848, 3.271], [8.378, 1.097, 0.847], [6.028, 4.694, 6.6], [2.448, 0.745, 3.621], [0.656, 10.064, 2.235], [0.019, 3.378, 10.718], [0.938, 7.563, 0.359], [2.855, 3.329, 10.097], [6.735, 3.382, 3.793], [6.917, 9.421, 2.178], [4.988, 0.505, 6.016], [1.54, 1.017, 0.202], [2.631, 4.082, 2.975], [2.752, 6.975, 6.999], [9.09, 8.488, 6.25], [9.832, 0.903, 6.783], [7.151, 6.333, 10.003], [6.117, 2.231, 1.246], [4.216, 2.993, 4.754], [3.43, 4.516, 6.803], [9.393, 8.889, 3.844]], "Si": [[1.975, 6.381, 10.532], [5.75, 8.309, 2.502], [7.817, 2.582, 4.652], [9.576, 7.879, 7.646], [9.913, 4.785, 4.453], [2.346, 0.368, 9.685], [0.908, 0.613, 3.161], [9.02, 5.384, 1.629]], "Zr": [[4.536, 9.026, 10.216], [7.505, 2.98, 10.482], [4.631, 2.126, 10.291], [4.53, 6.399, 6.357], [7.899, 7.584, 4.559], [10.311, 1.462, 0.299], [8.022, 10.7, 9.269], [7.067, 5.826, 7.956], [3.95, 10.411, 4.349], [5.224, 5.81, 10.617], [7.859, 7.956, 0.232], [0.062, 8.889, 9.862], [2.615, 8.813, 7.339], [4.885, 3.172, 2.796], [3.117, 6.229, 2.53], [10.656, 8.238, 2.375]]}}, "run_times": ["melt and quench on the learned potential PET-MAD-S 1.6 (with VASP's single points, to correct its pressure), 6 runs (99 to 102 atoms): 4,777 to 6,736 s each on 4 vCPUs (AMD EPYC, Intel Xeon).", "r²SCAN+rVV10 relaxation in VASP, 6 runs (99 to 102 atoms): 172 to 1,002 s each on 16 vCPUs (AMD EPYC, Intel Xeon).", "r²SCAN response to a field in VASP, 4 runs (99 to 102 atoms): 738 to 2,468 s each on 16 vCPUs (AMD EPYC, Intel Xeon).", "r²SCAN+rVV10 force constants in VASP, 4 runs (99 to 102 atoms): 468 to 631 s each on 16 vCPUs (AMD EPYC, Intel Xeon).", "r²SCAN+rVV10 elastic constants in VASP, 6 runs (99 to 102 atoms): 511 to 1,451 s each on 16 vCPUs (AMD EPYC).", "HSE06 levels in VASP, 4 runs (99 to 102 atoms): 183 to 286 s each on 16 vCPUs (AMD EPYC).", "r²SCAN optical spectrum in VASP, 4 runs (99 to 102 atoms): 507 to 809 s each on 16 vCPUs (AMD EPYC, Intel Xeon)."]}